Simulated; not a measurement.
{"formula": "CaZrO3", "space_group": "R3c", "property": "Seebeck coefficient against doping and temperature", "of": {"carriers": "holes"}, "method": {"name": "Boltzmann equation at a constant relaxation time, on r²SCAN's bands with spin–orbit coupling", "program": "The DFT code and BoltzTraP2 26.3.1", "known_error": "In our only tests with gaps over 1 eV in r²SCAN, on three oxides and TiCoSb, whose gaps reach 2.2 eV, it fell short of all 14 measured coefficients, typically by a third."}, "notes": ["BoltzTraP2 interpolated the bands from 177 k-points that symmetry leaves distinct, and misses further points near the edges by about 2 meV.", "Each mass is that of one parabolic band with as many holes and the same conductivity or Seebeck coefficient.", "The values without an axis are for grains of all orientations side by side.", "While one sign of carrier conducts, the coefficient depends on how the relaxation time changes with energy, and not on its length. The second set of values has scattering in proportion to the density of states, which in doped crystals missed measurements by more, nearly always falling short, and sometimes had the wrong sign.", "Doping only moves the Fermi level in the static crystal's bands, which is crude at 10²¹ per cm³. Phonon drag and polarons are left out, and whether the crystal can be so doped or so heated isn't calculated.", "The remaining notes are on the crystal's structure and ground state.", "The gap in r²SCAN is typically 20 to 30% too narrow, by our tests."], "caution": "Some of these results are doubtful; see the notes after them.", "values": {"net_doping_per_cm3": [1e+18, 1e+19, 1e+20, 1e+21], "seebeck_coefficient_microvolt_per_K": {"300 K": [801, 602, 405, 213], "600 K": [868, 670, 472, 274], "900 K": [910, 712, 514, 316]}, "seebeck_coefficient_with_scattering_by_density_of_states_microvolt_per_K": {"300 K": [719, 521, 326, 148], "600 K": [824, 626, 428, 235], "900 K": [882, 684, 486, 291]}, "seebeck_coefficient_by_axis_microvolt_per_K": {"a": {"300 K": [800, 602, 404, 212], "600 K": [864, 665, 467, 269], "900 K": [903, 705, 507, 309]}, "c": {"300 K": [803, 605, 407, 215], "600 K": [878, 680, 482, 285], "900 K": [924, 726, 528, 331]}}, "conductivity_over_relaxation_time_1e18_per_ohm_m_s": {"300 K": [0.0072, 0.072, 0.72, 6.8], "600 K": [0.0049, 0.049, 0.49, 4.7], "900 K": [0.0038, 0.038, 0.38, 3.7]}, "conductivity_over_relaxation_time_by_axis_1e18_per_ohm_m_s": {"a": {"300 K": [0.0077, 0.077, 0.76, 7.2], "600 K": [0.0051, 0.051, 0.51, 4.9], "900 K": [0.0038, 0.038, 0.38, 3.7]}, "c": {"300 K": [0.0063, 0.063, 0.63, 6.0], "600 K": [0.0045, 0.045, 0.45, 4.3], "900 K": [0.0037, 0.037, 0.37, 3.6]}}, "fermi_level_below_the_valence_band_top_eV": {"300 K": [-0.17, -0.11, -0.05, 0.01], "600 K": [-0.41, -0.3, -0.18, -0.05], "900 K": [-0.67, -0.49, -0.31, -0.13]}, "conductivity_mass_in_electron_masses": {"300 K": [3.9, 3.9, 3.9, 4.1], "600 K": [5.7, 5.7, 5.8, 6.0], "900 K": [7.4, 7.4, 7.5, 7.7]}, "seebeck_mass_in_electron_masses": {"300 K": [11, 11, 11, 11], "600 K": [9.1, 9.1, 9.1, 8.9], "900 K": [8.4, 8.4, 8.4, 8.3]}, "highest_power_factor_over_relaxation_time_1e10_W_per_m_K2_s": {"300 K": 31, "600 K": 35, "900 K": 37}, "doping_at_that_power_factor_per_cm3": {"300 K": 1e+21, "600 K": 1e+21, "900 K": 1e+21}, "seebeck_coefficient_at_that_power_factor_microvolt_per_K": {"300 K": 213, "600 K": 274, "900 K": 316}, "gap_of_these_bands_eV": 4.94}, "structure": {"cell": {"a": 5.653, "c": 14.361}, "sites": [["Ca", "6a", 0, 0, 0], ["Zr", "6a", 0, 0, 0.2253], ["O", "18b", 0.075, 0.3481, 0.2942]], "relaxed_in": "r²SCAN", "starting_structure": "a calculated one from the Open Quantum Materials Database"}, "ground_state": {"method": "r²SCAN", "program": "dft", "energy_above_hull_meV_per_atom": 12, "magnetic_order": "none"}, "notes_on_the_results": {"notes": ["The bands have a gap of 4.94 eV, against a gap of 4.98 eV without spin–orbit coupling.", "Within 0.3 eV of their top, the valence bands have maxima at a point near k = (0.14, 0.43, 1) (6 valleys, in one spin–orbit branch), at a point near k = (0.14, 0.43, 1) (3 valleys, in one spin–orbit branch, 0.01 eV lower), at a point near k = (0.2, 0, 0.49) (6 valleys, in one spin–orbit branch, 0.06 eV lower), at a point near k = (0.33, 0, 0.37) (6 valleys, 0.10 eV lower) and further off at other points. Here k is in the reciprocal axes of the conventional cell. Valleys with a barrier of under 15 meV between them count as one. Where the coupling parts the spins, a valley that is named for a point may lie beside it.", "The highest power factor is sought among the dopings of 10¹⁷ to 10²¹ per cm³ that give the coefficient the carriers' own sign, and leave the Fermi level within 0.5 eV of the gap. At 300, 600 and 900 K it is still rising at one of those limits.", "The remaining notes are on the crystal's structure and ground state.", "The crystal lies 12 meV per atom above another structure of this formula, a measured one (COD 1532747) in space group Pnma."]}, "run_times": {"this_property": ["r²SCAN+SOC single point with band energies, 2 runs (10 atoms, 4×4×4 k-mesh): 9 s (bands at 44 k-points) and 28 s (bands at 173 k-points) on 16 vCPUs (AMD EPYC).", "BoltzTraP2, band interpolation and Boltzmann transport (10 atoms, 26 bands, 177 irreducible k-points): 11 s on 4 vCPUs (AMD EPYC).", "BoltzTraP2, band interpolation and search for valleys (10 atoms, 26 bands, 177 irreducible k-points): 4 s on 4 vCPUs (AMD EPYC).", "Together these used 11 vCPU-minutes."]}}